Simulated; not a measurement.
{"formula": "Hf5Al3N", "space_group": "P6_3/mcm", "property": "dilute substitutional solute", "of": {"solute": "O", "on_the_site_of": "N"}, "method": {"name": "r²SCAN supercell, relaxed in a fixed cell and corrected for its strain", "program": "dft", "known_error": "In pure non-magnetic metals, plain r²SCAN missed 22 measured heats of solution by 0.13 eV on average and up to 0.5, 32 changes of volume by 0.6 Å³ and up to 3.8, with transition metals' the worst, and 18 bindings with a vacancy by 0.07 eV and up to 0.2, and all three heats at saturation were 0.3 to 0.7 eV too high; no compound was checked."}, "notes": ["One atom of O took the place of one of N in a supercell of 54 atoms that repeats every 9.8 Å, and the atoms were relaxed in the fixed cell.", "The values leave out spin–orbit coupling."], "values": {"replaces": "N", "heat_of_solution_from_its_element_eV": -5.57, "chemical_potential_of_the_replaced_atom_for_that_heat_from_its_element_eV": -3.75, "heat_of_solution_at_saturation_eV": -0.01, "change_of_volume_Å3_per_solute_atom": -1.3}, "structure": {"cell": {"a": 8.053, "c": 5.651}, "sites": [["Hf", "4d", "1/3", "2/3", 0], ["Hf", "6g", 0.225, 0, 0.25], ["Al", "6g", 0.5962, 0, 0.25], ["N", "2b", 0, 0, 0]], "relaxed_in": "r²SCAN", "starting_structure": "a calculated one from the Materials Project"}, "ground_state": {"method": "r²SCAN", "program": "dft", "energy_above_hull_meV_per_atom": 50, "magnetic_order": "none"}, "notes_on_the_results": {"notes": ["Its heat of solution on N is −5.57 eV, counted from O₂ molecules, so dissolving it gives off heat. By these energies the host lies above a mixture of other phases, and so can't grow in equilibrium. The conditions that those would set stand in for its growth, with a chemical potential, counted from the element at 0 K, of −3.75 eV for N. At saturation the heat on N is −0.01 eV, with chemical potentials, counted from the elements at 0 K, of −5.56 eV for O and −3.75 eV for N, in equilibrium with solid Hf₆Al₇ from Alexandria, solid Hf₄Al₃ from the Materials Project, solid Hf₃AlN from the Materials Project and solid HfO₂ from the Materials Project. That heat depends on how stable solid Hf₆Al₇ really is, for which only a predicted structure was used. With little or no cost even then, it may dissolve far beyond the dilute limit, or form a compound that isn't listed. The other elements' sites weren't calculated, and may be cheaper. The host lies 50 meV per atom above its competing phases of other formulas, and is taken as level with them for the chemical potentials, which is a convention: setting them by the host and some of those phases could move a heat by many times that much.", "Relaxing moves the nearest atoms: 6 Hf by 0.04 Å outwards. The O stays on the site, and as nearest neighbours has 6 Hf at 2.34 Å and 2 N at 2.79 Å. By the cell's stress and the host's bulk modulus, each atom of O would shrink the crystal by 1.3 Å³, or 7% of a mean atom's volume. This state has no moments, and no run started with one on the solute.", "No site between the atoms was calculated. The cell was relaxed again after the O had been pushed 0.3 Å off its place, so that no symmetry could hold it. That gained no more than 0.02 eV. A lower form may still have been missed. Zero-point motion and the entropy of vibrations are left out."]}, "run_times": {"this_property": ["Choice of a supercell: 2 s on 16 vCPUs (AMD EPYC).", "r²SCAN single point (18 atoms, 525 k-points): 2.4 min on 16 vCPUs (AMD EPYC).", "r²SCAN single point, 5 runs: from 64 s to 7.4 min (both of those: 54 atoms, 175 k-points) on 16 vCPUs (AMD EPYC), summing to 19 min.", "r²SCAN relaxation in a fixed cell, 4 runs (54 atoms, 3×3×3 k-mesh): from 25 s (5 steps) to 3.7 min (8 steps) on 16 vCPUs (AMD EPYC), summing to 6.2 min.", "Together these used 7.3 vCPU-hours.", "Its runs, timed or not, include those on the perfect crystal, but not any shared ones behind its elements' energies and its competing phases."]}}